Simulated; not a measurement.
{"formula": "LaV2Al20", "space_group": "Fd-3m", "property": "sound speeds, the Debye temperature, and rough estimates of the thermal conductivity", "method": {"name": "Christoffel's equation for sound, starting from the crystal as relaxed in revPBE", "program": "dft", "run_in": "revPBE", "by_quantity": ["Debye temperature, longitudinal speed of sound, transverse speed of sound: revPBE, from the elastic constants"], "in_general": "The elastic constants, from strained cells in the ground state's own method, give the speeds and the Debye temperature. Cahill's model gives the conductivity of a glass, and Slack's formula a rough one for the crystal, with no scattering calculated and the anharmonicity guessed from Poisson's ratio. In our test on 51 measured crystals, with r²SCAN's elastic constants, Slack's was typically off by a factor of 2.6, either way. The ground state's own program gives the stresses. Our own scripts fit the elastic constants to them, and apply the published formulas."}, "values": {"longitudinal_sound_speed_of_a_polycrystal_in_km/s": 7.06, "shear_sound_speed_of_a_polycrystal_in_km/s": 4.2, "Debye_mean_of_the_sound_speeds_in_km/s": 4.64, "highest_sound_speed_in_any_direction_in_km/s": 7.17, "lowest_sound_speed_in_any_direction_in_km/s": 4.0, "acoustic_impedance_of_a_polycrystal_in_MRayl": 23.2, "Debye_temperature_from_the_elastic_constants_in_K": 536, "least_lattice_thermal_conductivity_at_300_K_by_Cahill's_model_in_W/(m_K)": 1.08, "lattice_thermal_conductivity_at_300_K_by_Slack's_formula_in_W/(m_K)": null}, "structure": {"origin_choice": 2, "cell": {"a": 14.67}, "sites": [["La", "8a", 0.125, 0.125, 0.125], ["V", "16d", 0.5, 0.5, 0.5], ["Al", "16c", 0, 0, 0], ["Al", "48f", 0.4871, 0.125, 0.125], ["Al", "96g", 0.0586, 0.0586, 0.3263]], "relaxed_in": "revPBE", "starting_structure": "a measured one from the Crystallography Open Database"}, "notes_on_the_results": {"notes": ["Sound, from the elastic constants by the DFT code's revPBE: in a polycrystal 7.06 km/s lengthwise and 4.20 in shear, from a bulk modulus of 86.6 GPa, a shear modulus of 57.8 GPa and a density of 3.28 g/cm³. Its acoustic impedance is 23.2 MRayl.", "The three waves' speeds in km/s are 6.91, 4.33 and 4.33 along a. Over all directions they range from 4.00 to 7.17.", "Debye temperature: 536 K, from a mean speed of 4.64 km/s, which is over the single crystal's directions and weights the slowest waves most.", "Cahill's model gives 1.08 W/(m K) at 300 K for the conductivity that its lattice would have as a glass, which is roughly the least that it could have.", "In revPBE it is a metal, whose electrons carry and scatter heat, so Slack's estimate is left out."]}, "run_times": {"this_calculation": ["revPBE relaxation in a fixed cell for the elastic constants, 2 runs (46 atoms, 7×7×7 k-mesh, 4 steps): 62 to 65 s each on 16 vCPUs (AMD EPYC)."]}}